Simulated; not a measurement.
{"formula": "BaSrMgRh", "space_group": "R3m", "property": "optical response and colour of a metal", "method": {"name": "r²SCAN+rVV10", "program": "dft", "known_error": "In our tests on 21 metals, its reflectance near 633 nm missed the measured one by 4 percentage points in the median, but by 19 to 28 in copper, TiN and AuAl₂, and in an earlier test by 38 in VN."}, "notes": ["The spectrum is that of independent particles, without local fields or spin–orbit coupling. The free electrons' damping isn't calculated, but taken as 0.1 eV. The transitions between bands are smeared by 0.1 eV, and their lifetimes, which would smooth peaks and dips, are left out.", "A reflectance is a flat surface's at normal incidence, and the colour is that of its mirror reflection in daylight. They and ε are means over polarisations. The film is free-standing and has that mean ε, and the sunlight is AM1.5G. The sphere is far smaller than the wavelength, and a value for a range is a mean over photon energy. The dip is the lowest clear local minimum from 390 to 750 nm, and its place is only rough.", "These are the figures of the magnetic order that is given, and can change much with that order. The plasma energy and colour can be far off if the moments are false. Local fields would change ε most for light polarised perpendicular to its layers.", "The lowest plasmon is taken as the first energy at which ε₁ rises through zero with an ε₂ under 2, or under 5 if that zero is sharp. The strongest peak of energy loss can lie far higher."], "caution": "The crystal's structure or ground state is in some doubt; see the notes after the results.", "structure": {"cell": {"a": 4.525, "c": 24.581}, "sites": [["Ba", "3a", 0, 0, 0], ["Sr", "3a", 0, 0, 0.1726], ["Mg", "3a", 0, 0, 0.7571], ["Rh", "3a", 0, 0, 0.4209]], "relaxed_in": "r²SCAN+rVV10", "starting_structure": "a calculated one from the Alexandria database"}, "values": {"unscreened_plasma_energy_of_free_electrons_eV": 2.72, "polarisation_of_plasmon_and_onset": "none, as they are those of the mean ε", "lowest_plasmon_eV": 6.25, "interband_onset_eV": null, "reflectance_percent": {"450 nm": 51, "550 nm": 48, "633 nm": 48, "650 nm": 50}, "permittivity_at_633_nm": {"ε1": -2.4, "ε2": 10}, "dip_in_reflectance": {"wavelength_nm": 580, "reflectance_percent": 46}, "interband_ε2": {"0.5 eV": 37, "0.75 eV": 33, "1 eV": 23, "1.25 eV": 19, "1.5 eV": 17, "2 eV": 10, "3 eV": 6.6, "5 eV": 2.3}, "plasmonic_quality_−ε1/ε2_at_633_nm": 0.23, "colour_CIELAB": {"L*": 75, "a*": 0, "b*": -3, "C*": 3}, "sunlight_absorbed_by_an_opaque_piece_percent": 46, "daylight_through_a_10_nm_film_percent": 38, "width_of_hyperbolic_range_eV": 0.0, "absorption_of_a_small_sphere_in_water_um2_per_um3": {"400 to 700 nm": 29, "700 to 1350 nm": 8.2}, "mean_interband_ε2_from_800_to_2500_nm": 25}, "ground_state": {"method": "r²SCAN+rVV10", "program": "dft", "energy_above_hull_meV_per_atom": 83, "magnetic_order": "ferromagnetic", "kind_of_order_is_decided_in_this_method": false}, "notes_on_the_results": {"notes": ["With the transitions between bands, the lowest plasmon lies at 6.25 eV, where the mean ε₁ rises through zero and ε₂, with the free electrons' part, is 1.6. By axis, the lowest plasmons are: 6.25 eV across c and 6.26 eV (a zero at 0.90 eV is too damped) along c.", "Up to 8 eV, the mean ε₂ of the transitions between bands has a local peak of 2.4 at 5.1 eV. It is already over 1 at 0.3 eV, the lowest energy that is looked at, so no onset is given. A clear window, in which it stays under 1 just above the plasmon, is looked for only where the plasmon lies under 5 eV.", "At 633 nm, by axis, ε is −3.6 + 11i across c and 0.04 + 9.6i along c. Depending on the polarisation, it reflects 52% across c and 41% along c, a contrast of 10 points by the unrounded values.", "Between 0.5 and 5 eV, a small sphere of it in water absorbs with its most prominent peak at 4.20 eV, where its cross-section for each volume is 146 μm² per μm³ and ε is −2.3 + 1.9i for the polarisation that absorbs most. The sphere's plasmon needs ε₁ near −3.5 and a small ε₂.", "From 6.55 eV to 7.10 eV, ε₁ is negative for one polarisation and positive for another, and that is the widest of several such stretches. But to count as hyperbolic it has to be larger in size than ε₂ in both, and no such range is 0.05 eV wide. Within that stretch it comes nearest at 6.88 eV, where ε is 0.19 + 1.4i across c and −0.16 + 1.6i along c.", "The remaining notes are on the crystal's structure and ground state.", "The magnetic order is undecided, since no order with opposed spins was tried. DFT often gives a metal weak moments that the real one lacks, so this one's may not be real."]}, "run_times": {"this_property": ["r²SCAN+rVV10 single point with independent-particle optics (4 atoms, 1,728 k-points, 78 bands, k·p interpolation between the k-points, spin-polarised): 73 s on 16 vCPUs (AMD EPYC)."]}}